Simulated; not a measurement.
{"formula": "CsGeVCl6", "space_group": "P312", "property": "electric field gradients and quadrupole couplings", "method": {"name": "r²SCAN+U+rVV10 (U = 1 eV on V)", "program": "dft", "known_error": "In our tests on 74 crystals, none a known magnet or with a U, 83 quadrupole couplings lay typically 10% from the measured ones, but small ones can be far off, and in four salts with nearly degenerate d orbitals Fe's Mössbauer splittings were mostly 1.6 to 3 times too large."}, "notes": ["The gradients are for atoms at rest. Vzz is the tensor's principal value of largest size. A coupling is the size of eQVzz/h, for the isotope's tabulated quadrupole moment Q (Stone, IAEA, INDC(NDS)-0833, 2021).", "The gradients are those of the magnetic state, whose order, uneven filling of the orbitals or slight distortion can give a site a gradient or an asymmetry that the structure's symmetry forbids. Where it makes a site's atoms differ, the largest is given. An NQR line leaves out the hyperfine field of that order, which would split it.", "The remaining notes are on the crystal's structure and ground state.", "In our tests on five chlorides and bromides, the gap in r²SCAN with a U was up to 1.5 eV too narrow.", "r²SCAN+U+rVV10 can choose the wrong magnetic order, or give one to a crystal that really has none."], "caution": "The crystal's structure or ground state is in some doubt; see the notes after the results.", "structure": {"cell": {"a": 6.552, "c": 7.679}, "sites": [["Cs", "1a", 0, 0, 0], ["Ge", "1d", "1/3", "2/3", 0.5], ["V", "1f", "2/3", "1/3", 0.5], ["Cl", "6l", 0.3768, 0.0276, 0.6814]], "relaxed_in": "r²SCAN+U+rVV10 (U = 1 eV on V)", "starting_structure": "a calculated one from the Alexandria database"}, "values": {"sites": {"Cs": {"Vzz_1e21_V_per_m2": -7.74, "asymmetry": 0.0, "isotope": "133Cs", "quadrupole_coupling_size_MHz": 0.642, "highest_NQR_line_MHz": 0.138}, "Ge": {"Vzz_1e21_V_per_m2": 1.0, "asymmetry": 0.0, "isotope": "73Ge", "quadrupole_coupling_size_MHz": 4.75, "highest_NQR_line_MHz": 0.792}, "V": {"Vzz_1e21_V_per_m2": 7.05, "asymmetry": 0.0, "isotope": "51V", "quadrupole_coupling_size_MHz": 8.86, "highest_NQR_line_MHz": 1.9}, "Cl": {"Vzz_1e21_V_per_m2": -8.84, "asymmetry": 0.45, "Vzz_axis": "at 87° to its shortest bond (to V)", "isotope": "35Cl", "quadrupole_coupling_size_MHz": 17.5, "highest_NQR_line_MHz": 9.03}}}, "ground_state": {"method": "r²SCAN+U+rVV10", "program": "dft", "energy_above_hull_meV_per_atom": 88, "magnetic_order": "ferromagnetic", "kind_of_order_is_decided_in_this_method": false}, "notes_on_the_results": {"notes": ["By Löwdin's projections, Cl's p orbital along the axis of Vzz holds 1.92 electrons, and the two across it 1.75 each on average. These counts move charge from anions to cations, so they compare only between sites with like neighbours, and to about 0.03 electron. In our tests an imbalance of under 0.2 electron followed the gradient poorly.", "The remaining notes are on the crystal's structure and ground state.", "The magnetic order is undecided, since the lowest states are too close to rank with confidence.", "The electrons with a U may settle in several states, and this is the lowest that a search found in this cell."]}, "run_times": {"this_property": ["r²SCAN+U+rVV10 single point with electric field gradients (9 atoms, 192 k-points, spin-polarised): 13 s on 16 vCPUs (AMD EPYC).", "r²SCAN+U+rVV10 single point (9 atoms, 192 k-points, spin-polarised): 40 s on 16 vCPUs (Intel Xeon).", "Together these used 14 vCPU-minutes."]}}